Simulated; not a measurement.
{"formula": "Pd2Pt3Cu4", "space_group": "C2/m", "property": "electric field gradients and quadrupole couplings", "method": {"name": "r²SCAN", "program": "our DFT code", "known_error": "These runs use's own PAW data, which differ from the ground state's."}, "notes": ["The gradients are for atoms at rest. Vzz is the tensor's principal value of largest size. A coupling is the size of eQVzz/h, for the isotope's tabulated quadrupole moment Q (Stone, IAEA, INDC(NDS)-0833, 2021). A site's number counts its element's sites in the structure's order.", "Spin–orbit coupling is left out, which can move the gradients at and beside Pt. In our tests it moved some heavy elements' by next to nothing, and Bi's in Bi₂Se₃ by over half.", "At Pd, Cu1 and Cu2, a coarser mesh of k-points may change the gradient by up to a quarter, or by 0.04 × 10²¹ V/m² where it is small."], "caution": "Some of these results are doubtful; see the notes after them.", "values": {"sites": {"Pd": {"Vzz_1e21_V_per_m2": 0.51, "asymmetry": 0.67, "isotope": "105Pd", "quadrupole_coupling_size_MHz": 8.16, "highest_NQR_line_MHz": 2.28}, "Pt1": {"Vzz_1e21_V_per_m2": 1.25, "asymmetry": 0.18, "Vzz_axis": "along c (towards a neighbouring Cu)"}, "Pt2": {"Vzz_1e21_V_per_m2": -2.87, "asymmetry": 0.32, "Vzz_axis": "at 66° to its shortest bond (to Pt)"}, "Cu1": {"Vzz_1e21_V_per_m2": 0.79, "asymmetry": 0.14, "isotope": "63Cu", "quadrupole_coupling_size_MHz": 4.19, "highest_NQR_line_MHz": 2.1}, "Cu2": {"Vzz_1e21_V_per_m2": -0.96, "asymmetry": 0.86, "isotope": "63Cu", "quadrupole_coupling_size_MHz": 5.09, "highest_NQR_line_MHz": 2.84}}}, "structure": {"cell": {"a": 8.279, "b": 3.849, "c": 7.993, "beta": 105.52}, "sites": [["Pd", "4i", 0.3317, 0, 0.7835], ["Pt", "2a", 0, 0, 0], ["Pt", "4i", 0.3362, 0, 0.4401], ["Cu", "4i", 0.002, 0, 0.3332], ["Cu", "4i", 0.3342, 0, 0.1101]], "relaxed_in": "r²SCAN", "starting_structure": "a calculated one from the Alexandria database"}, "ground_state": {"method": "r²SCAN", "program": "our DFT code", "energy_above_hull_meV_per_atom": 28, "magnetic_order": "none"}, "notes_on_the_results": {"notes": ["At Pt1, a coarser mesh of k-points changes the gradient by 6%.", "By Löwdin's projections in our DFT code, Pt1's d orbitals hold 9.19 electrons, and dxy + dx²−y² − (dxz + dyz)/2 − dz² is −0.03, with z along the axis of Vzz; Pt2's d orbitals hold 9.11 electrons, and dxy + dx²−y² − (dxz + dyz)/2 − dz² is −0.04, with z along the axis of Vzz. These counts move charge from anions to cations, so they compare only between sites with like neighbours, and to about 0.03 electron. A positive imbalance makes Vzz more positive, but uneven p orbitals, which aren't counted, often outweigh it.", "The gradient at Pd, Pt1 and Pt2 is what is left of large parts that cancel. In our repeats of gradients over 0.3 × 10²¹ V/m² that passed our other checks, our DFT code's and VASP's sizes differed by over a quarter at 3 of 36 sites of Pd.", "We haven't compared a gradient at Pt1 and Pt2 with measurement, so the known error doesn't cover it.", "Where the asymmetry is near 1, Vzz's sign and axis say little."]}, "run_times": {"this_property": ["Our DFT code, r²SCAN single point with electric field gradients (9 atoms, 3,456 k-points): 2.9 min on 16 vCPUs (Intel Xeon).", "Our DFT code, r²SCAN single point with electric field gradients on a coarser k-mesh as a check (9 atoms, 1,600 k-points): 2.8 min on 4 vCPUs (Intel Xeon).", "Our DFT code, r²SCAN single point (9 atoms, 768 k-points): 25 s on 16 vCPUs (AMD EPYC).", "Together these used 63 vCPU-minutes."]}}